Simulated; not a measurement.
{"formula": "Rb2MgBe2Se4", "space_group": "C2/m", "property": "Bader charges", "method": {"name": "r²SCAN, with Bader's analysis of the density", "program": "our DFT code", "known_error": "In our tests on over 100 crystals, our DFT code's and VASP's mean charges of an element differed by 0.01 e in the median, and by about 0.3 e at most, in perchlorates, where our DFT code's match a calculation with all the electrons."}, "notes": ["A Bader charge is not an oxidation state: in a salt it's usually smaller, and in an alloy it also counts how the atoms share the space.", "Our own script averages the atoms' charges, and gives any maximum of the density on a bond between two like atoms of a non-metal or metalloid to those atoms.", "The remaining notes are on the crystal's structure and ground state.", "The gap in r²SCAN is typically 20 to 30% too narrow, by our tests."], "structure": {"cell": {"a": 15.083, "b": 3.852, "c": 7.878, "beta": 108.5}, "sites": [["Rb", "4i", 0.127, 0, 0.5336], ["Mg", "2a", 0, 0, 0], ["Be", "4i", 0.3252, 0, 0.024], ["Se", "4i", 0.2065, 0, 0.1529], ["Se", "4i", 0.4688, 0, 0.2099]], "relaxed_in": "r²SCAN", "starting_structure": "a calculated one from the Alexandria database"}, "values": {"mean_charges_e": {"Rb": 0.8, "Mg": 1.68, "Be": 1.64, "Se": -1.64}, "mean_basin_volumes_Å3": {"Rb": 27.4, "Mg": 6.2, "Be": 2.5, "Se": 37.8}}, "ground_state": {"method": "r²SCAN", "program": "our DFT code", "energy_above_hull_meV_per_atom": 31, "magnetic_order": "none"}, "run_times": {"this_property": ["Our DFT code, r²SCAN single point with Bader charges (9 atoms, 200 k-points): 32 s on 4 vCPUs (Intel Xeon)."]}}